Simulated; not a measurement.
{"formula": "Ba3Ho2P4S16", "space_group": "Pbcn", "property": "relaxed structure and ground state", "method": {"name": "PBE0", "program": "our DFT code", "in_general": "The crystal is relaxed with density functional theory in our DFT code, a plane-wave PAW code, using PBE0, a hybrid functional with a quarter of exact exchange, with spin. DFT starts from a learned potential's guess (PET-MAD or PET-OMat) where that lies near the starting structure, and from the starting structure too where the guess goes far. A few collinear magnetic orders are tried wherever a moment survives, and the relaxation keeps the starting symmetry unless such an order lowers it. All this is at 0 K, for perfectly ordered crystals, without zero-point energy, spin–orbit coupling, a Hubbard U or long-range dispersion forces. Here r²SCAN relaxes each crystal first and searches its magnetic orders. PBE0 then relaxes it again on a coarser k-mesh, and its energy is corrected to the usual mesh by the change that r²SCAN shows between the two. In HSE06, where we tested it, that leaves an error of about 2 meV per atom in an insulator, and up to 20 in a metal. Where both functionals give a crystal no moments and a gap of over 0.15 eV, and r²SCAN shows that the coarser mesh displaces its structure, that is corrected in the same way.", "caveats": ["Here k is in the reciprocal axes of the conventional cell. PBE0 is meant for wide gaps. In our tests, those that it put under 5 eV were 0.5 eV too wide on average, though ZnO's and AgCl's were a little too narrow.", "Holding 4f in the core can leave false steps in formation energy against La and Lu, which keep it in the valence. We haven't measured them in PBE0. A frozen 4f shell overstates the lanthanides' contraction. In our r²SCAN tests against measured cells, insulators' volumes were typically 2% too large with Pr or Nd and 1 to 2% too small with Dy to Tm, against 0.5% too large with Y, La or Lu.", "Our PAW files hold the 4f electrons of Ho in the core, as those of a trivalent ion, so its 4f moments and levels are left out unless a method treats that shell by name."]}, "notes": ["Ho is calculated as trivalent, with its 4f electrons held in the core, so their moment and levels are left out. Its PAW file is pslibrary's, regenerated by Quantum ESPRESSO 7.5's atomic code with an added f projector that was set by agreement with VASP.", "Holding 4f in the core can leave false steps in formation energy against La and Lu, which keep it in the valence. We haven't measured them in PBE0. A frozen 4f shell overstates the lanthanides' contraction. In our r²SCAN tests against measured cells, insulators' volumes were typically 2% too large with Pr or Nd and 1 to 2% too small with Dy to Tm, against 0.5% too large with Y, La or Lu."], "values": {"volume_Å3_per_atom": 25.4, "density_g_per_cm3": 3.6, "band_gap_eV": 4.18, "least_direct_gap_eV": 4.2, "magnetic_order_without_4f_moments": "none"}, "structure": {"cell": {"a": 19.299, "b": 10.37, "c": 12.694}, "sites": [["Ba", "4c", 0, 0.1148, 0.25], ["Ba", "8d", 0.2265, 0.2079, 0.6049], ["Ho", "8d", 0.0731, 0.3733, 0.8873], ["P", "8d", 0.1019, 0.4953, 0.1401], ["P", "8d", 0.1312, 0.0665, 0.9505], ["S", "8d", 0.0166, 0.3885, 0.0987], ["S", "8d", 0.0326, 0.1225, 0.9146], ["S", "8d", 0.068, 0.3219, 0.6701], ["S", "8d", 0.1477, 0.0725, 0.1104], ["S", "8d", 0.1499, 0.1104, 0.3927], ["S", "8d", 0.1507, 0.4346, 0.2696], ["S", "8d", 0.1663, 0.4949, 0.5146], ["S", "8d", 0.1907, 0.2117, 0.8849]], "relaxed_in": "PBE0", "starting_structure": "a measured one from the Crystallography Open Database", "before_relaxation": {"space_group": "Pbcn", "cell": {"a": 19.088, "b": 10.248, "c": 12.565}, "sites": [["Ba", "4c", 0, 0.1194, 0.25], ["Ba", "8d", 0.2275, 0.2105, 0.6114], ["Ho", "8d", 0.0733, 0.372, 0.8869], ["P", "8d", 0.1023, 0.4949, 0.1396], ["P", "8d", 0.131, 0.0621, 0.9515], ["S", "8d", 0.0157, 0.3869, 0.0988], ["S", "8d", 0.0315, 0.1194, 0.9145], ["S", "8d", 0.0691, 0.3194, 0.6691], ["S", "8d", 0.1469, 0.0697, 0.113], ["S", "8d", 0.1502, 0.1173, 0.3942], ["S", "8d", 0.1522, 0.4328, 0.2698], ["S", "8d", 0.1677, 0.494, 0.5137], ["S", "8d", 0.1921, 0.2078, 0.8853]]}}, "measured": ["The calculation began from the structure of COD 4000673 (Klawitter et al., Chemistry of Materials, 2005, doi:10.1021/cm051860n)."], "notes_on_the_results": {"notes": ["Relaxed Ba₃Ho₂P₄S₁₆: space group Pbcn, 100 atoms in the primitive cell, 25.40 Å³ per atom, 3.60 g/cm³", "Neighbours: Ba1 has 8 S at 3.29 to 3.44 Å [distorted BaS₈ cube]. Ba2 has 9 S at 3.23 to 3.62 Å. Ho has 8 S at 2.74 to 3.02 Å. P1 and P2 have 4 S at 2.00 to 2.07 Å. S1 and S3 have 1 P at 2.04 to 2.05 Å, 2 Ho at 2.81 to 3.02 Å and 1 Ba at 3.38 to 3.44 Å. S2 and S6 have 1 P at 2.00 to 2.04 Å, 1 Ho at 2.74 to 2.91 Å and 1 Ba at 3.29 to 3.49 Å. S4 has 1 P at 2.06 Å and 3 Ba (1 at 3.28, 1 at 3.33 and 1 at 3.39 Å). S5 has 1 P at 2.01 Å and 2 Ba at 3.23 and 3.41 Å. S7 and S8 have 1 P at 2.02 to 2.07 Å, 1 Ho at 2.78 to 2.82 Å and 2 Ba at 3.24 to 3.62 Å. The shortest Ba–P distance is 3.91 Å.", "Formation energy: −1.338 eV per atom, from bcc Ba (space group Im-3m), hcp Ho (space group P6_3/mmc, with weak ferrimagnetic 5d moments in PBE0), black P (space group Cmce; measured enthalpies usually start from red P or else from white P, which lies higher) and orthorhombic S₈ (space group Fddd).", "Magnetism: no moments. Ho's 4f moment is left out, since its 4f electrons are held in the core.", "r²SCAN had relaxed the crystal to 25.23 Å³ per atom.", "Band gap (PBE0): 4.18 eV, indirect, from Γ to a point near k = (0.02, 0.27, 0.27). At their nearest, the two edges' k-points lie 0.21 Å⁻¹ apart. The least direct gap is 4.20 eV, at a point near k = (0, 0, 0.18). On this structure r²SCAN's gap is 2.79 eV, and its least direct gap is 2.81 eV. Here k is in the reciprocal axes of the conventional cell. PBE0 is meant for wide gaps. In our tests, those that it put under 5 eV were 0.5 eV too wide on average, though ZnO's and AgCl's were a little too narrow."]}, "run_times": {"this_calculation": ["The learned potential PET-OMat, first guess at the structure, which DFT may not use (100 atoms): 23 s on 4 vCPUs (AMD EPYC).", "Our DFT code, r²SCAN single point, 4 runs (100 atoms): from 28 s (2 k-points) to 3.4 min (4 k-points, spin-polarised) on 16 vCPUs, summing to 5.7 min.", "Our DFT code, r²SCAN relaxation (100 atoms, 4 k-points, 7 steps): 45 s on 16 vCPUs (AMD EPYC).", "Our DFT code, PBE0 relaxation (100 atoms, 2 k-points, 6 steps): 4.2 h on 32 vCPUs (Intel Xeon).", "Our DFT code, r²SCAN single point with band energies, 3 runs (100 atoms, 4 k-points): from 2.3 min (bands at 20 k-points) to 4.0 min (bands at 36 k-points) on 16 vCPUs (Intel Xeon), summing to 9.5 min.", "Our DFT code, PBE0 single point with band energies (100 atoms, 2 k-points, bands at 2 k-points): 1.7 h on 32 vCPUs (AMD EPYC).", "Together these used 192 vCPU-hours."]}}